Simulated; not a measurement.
{"formula": "BaAgP", "space_group": "P6_3/mmc", "property": "surface energy and band edges", "of": {"face": "(1 0 -1 1)", "termination": "half a plane of Ba, with Ag at 0.30 Å beneath it as cut"}, "method": {"name": "r²SCAN+rVV10 on a slab, with HSE06 for the band edges that are marked so", "program": "dft", "known_error": "In our tests on ten faces, ionisation energies were on average 0.4 eV off in HSE06 and 0.8 in r²SCAN, and up to 1.1 and 1.7 too low (MgO), and seven faces' affinities 0.3 and 0.4 eV off on average, and up to 0.9 and 1.2; the surface energy is untested."}, "notes": ["The cut leaves half of one plane on each side, and a face that ends in a whole plane can have very different values.", "The slab is bare and stoichiometric. A learned potential (PET-OMat) chose its cut and starting positions, from which r²SCAN+rVV10 relaxed it, with its middle held. A reconstruction may have been missed."], "caution": "Some of these results are doubtful; see the notes after them.", "structure": {"cell": {"a": 4.482, "c": 8.865}, "sites": [["Ba", "2a", 0, 0, 0], ["Ag", "2c", "1/3", "2/3", 0.25], ["P", "2d", "1/3", "2/3", 0.75]], "relaxed_in": "r²SCAN+rVV10", "starting_structure": "a measured one from the Crystallography Open Database", "slab": {"atoms": 72, "thickness_A": 21.3, "surface_cell": {"a": 8.96, "b": 9.93, "gamma": 77.0}}}, "values": {"surface_energy_J_per_m2": 0.88, "ionisation_energy_eV": 2.27, "electron_affinity_eV": 1.88, "ionisation_energy_hse06_eV": 2.33, "electron_affinity_hse06_eV": 1.58, "gap_at_face_eV": 0.39, "tensile_surface_stress_averaged_over_directions_N_per_m": 0.2, "outer_atoms_move_out_from_slab_middle_A": {"Ba": -0.31}}, "ground_state": {"method": "r²SCAN+rVV10", "program": "dft", "energy_above_hull_meV_per_atom": 0, "magnetic_order": "none"}, "notes_on_the_results": {"notes": ["Those differ slightly, which adds to the error of any difference between the runs, and can by itself fail a check.", "The cut breaks 11.5 Ba–P (3.41 Å) and 4.6 Ag–P (2.59 Å) bonds per nm², besides 16.1 Ba–Ag (3.41 Å) contacts, for the two new faces together.", "The remaining notes are on the crystal's structure and ground state.", "In r²SCAN+rVV10, a gap as narrow as this crystal's is often half the real one, or less."]}, "run_times": {"this_property": ["The learned potential PET-OMat, first guess at the structure, which DFT may not use (6 atoms): 7 s on 4 vCPUs (Intel Xeon).", "The learned potential PET-OMat, screening and relaxations of candidate slabs, 3 runs (at most 128 atoms): from 19 s (1 face) to 4.2 min (13 faces) on 16 vCPUs (AMD EPYC), summing to 5.2 min.", "r²SCAN+rVV10 relaxation in a fixed cell, 7 runs (cell with vacuum): from 15 s (24 atoms, 15 k-points, 5 steps) to 2.4 min (72 atoms, 9 k-points, 4 steps) on 16 vCPUs, summing to 6.4 min.", "r²SCAN+rVV10 single point, 7 runs: from 15 s (48 atoms, 4 k-points, cell with vacuum) to 83 s (72 atoms, 12 k-points, cell with vacuum) on 16 vCPUs (Intel Xeon), summing to 4.0 min.", "r²SCAN+rVV10 single point, 2 runs: 21 s (6 atoms, 252 k-points) and 29 s (12 atoms, 120 k-points) on 4 vCPUs (Intel Xeon).", "r²SCAN+rVV10 single point with band energies, 2 runs (cell with vacuum): 95 s (42 atoms, 21 k-points, bands at 21 k-points) and 2.1 min (72 atoms, 12 k-points, bands at 17 k-points) on 16 vCPUs (Intel Xeon).", "r²SCAN+rVV10 single point with band energies, 2 runs (6 atoms, bands at 1 k-point): 5 s (108 k-points) and 6 s (196 k-points) on 4 vCPUs (Intel Xeon).", "HSE06 single point, 3 runs: from 10 s (6 atoms, 108 k-points) to 2.7 min (48 atoms, 4 k-points, cell with vacuum) on 16 vCPUs (Intel Xeon), summing to 5.4 min.", "r²SCAN+rVV10 single point, 3 runs (cell with vacuum): from 31 s (24 atoms, 15 k-points) to 3.3 min (36 atoms, 91 k-points) on 16 vCPUs (Intel Xeon), summing to 5.4 min.", "HSE06 single point (24 atoms, 15 k-points, cell with vacuum): 11 min on 16 vCPUs (Intel Xeon).", "Together these used 11 vCPU-hours.", "These runs were for 3 cuts of its faces together."]}}